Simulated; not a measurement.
{"material": "amorphous Ge₁₆Sn₁₂Se₇₂", "nominal_atomic_percent": {"Ge": 16.0, "Se": 72.0, "Sn": 12.0}, "how_its_cells_were_made": "A learned potential (a NEP) cooled 6 melts of about 100 atoms (starting temperature 1200 K) at 0.7 K/ps, under 0.3 GPa, and another, PET-MAD, annealed them. VASP, in r²SCAN+rVV10 without spin, then relaxed each glass's atoms and volume at 0 K. The melts were cooled under a load, which was chosen to bring six trial glasses near their measured densities. So fast a quench leaves more disorder than a real glass has, and the composition may really crystallise or unmix.", "cell": "Number 3 of 6. One cell's values scatter about the glass's.", "atoms_in_the_cell": {"Ge": 16, "Se": 72, "Sn": 12}, "structure": {"method": "A learned potential's quench, last relaxed in r²SCAN+rVV10 by our DFT code.", "cubic_cell_side_angstrom": 14.544, "positions_angstrom": {"Ge": [[7.86, 11.17, 10.66], [8.52, 3.81, 7.97], [5.13, 5.18, 12.84], [0.64, 11.61, 1.59], [2.85, 13.42, 3.96], [4.7, 8.05, 4.49], [9.75, 10.32, 4.0], [11.05, 6.57, 7.8], [10.03, 0.74, 2.19], [6.81, 0.51, 9.74], [8.74, 2.14, 5.32], [4.93, 4.47, 9.19], [3.98, 14.13, 6.87], [5.05, 13.58, 12.08], [13.13, 0.57, 9.64], [12.39, 3.27, 11.74]], "Se": [[11.21, 1.56, 10.58], [10.35, 8.05, 4.45], [0.23, 10.58, 11.24], [12.14, 5.14, 6.31], [4.0, 5.7, 0.3], [4.39, 12.32, 5.38], [10.49, 12.15, 5.25], [9.69, 1.64, 0.03], [10.5, 2.48, 3.74], [9.59, 5.46, 9.28], [4.7, 1.07, 10.95], [4.57, 5.69, 4.46], [7.23, 3.91, 2.5], [2.55, 10.36, 0.87], [12.6, 7.82, 9.1], [10.76, 10.17, 9.31], [13.25, 3.69, 0.82], [6.97, 3.29, 9.76], [13.03, 9.49, 5.75], [4.28, 10.0, 7.66], [9.73, 1.82, 7.48], [9.59, 12.31, 9.54], [0.16, 10.38, 7.14], [12.88, 7.64, 13.26], [2.76, 0.91, 5.24], [13.35, 10.13, 1.69], [13.57, 2.19, 13.56], [6.31, 14.1, 14.04], [0.77, 12.27, 3.88], [5.96, 9.16, 6.22], [2.44, 13.6, 8.6], [6.76, 3.52, 13.23], [5.32, 2.59, 2.5], [1.1, 5.57, 13.15], [6.04, 0.57, 7.4], [4.4, 8.34, 11.83], [0.11, 13.54, 0.32], [4.12, 13.62, 1.99], [1.2, 5.45, 2.81], [1.31, 8.67, 10.47], [8.22, 11.23, 5.52], [5.55, 6.36, 7.97], [14.24, 1.84, 7.92], [8.08, 11.04, 13.03], [9.82, 5.91, 1.73], [2.68, 9.28, 4.44], [6.41, 7.11, 12.29], [0.09, 14.5, 11.29], [13.68, 4.34, 10.06], [9.29, 13.05, 13.26], [5.83, 12.34, 10.17], [3.53, 4.73, 11.1], [11.53, 12.33, 13.14], [11.97, 13.96, 2.49], [13.62, 6.39, 3.09], [10.62, 4.67, 12.44], [2.77, 1.99, 13.94], [9.46, 7.92, 6.62], [9.44, 10.45, 1.68], [7.67, 4.24, 5.81], [3.1, 12.44, 12.67], [0.54, 7.64, 14.11], [8.35, 6.83, 0.09], [1.94, 8.61, 2.32], [7.94, 14.28, 2.52], [7.79, 9.01, 9.68], [7.54, 0.13, 4.82], [3.6, 3.22, 7.62], [1.22, 3.6, 4.25], [6.21, 8.42, 2.72], [12.51, 13.29, 8.25], [1.34, 6.82, 7.08]], "Sn": [[0.31, 13.97, 6.75], [14.14, 6.67, 11.19], [13.2, 10.88, 9.2], [13.77, 7.01, 5.6], [5.29, 8.47, 9.45], [2.61, 4.94, 5.96], [10.77, 3.95, 0.35], [6.27, 6.13, 1.5], [11.54, 11.84, 1.11], [5.29, 1.91, 0.01], [2.54, 14.09, 0.0], [1.83, 1.56, 9.87]]}}, "density": {"method": "The volume that VASP's r²SCAN+rVV10 gave after the learned potential's quench.", "known_error": "It was about 4% under the measured density in 32 chalcogenide glasses and films.", "g_per_cm3": 4.47}, "thermal_conductivity": {"method": "Calculated by the harmonic theory of Allen and Feldman, in r²SCAN+rVV10 without spin, by our plane-wave PAW DFT code. That relaxed the cell's atoms again at its volume, to 0.003 eV/Å, and found its force constants by perturbation theory, at 300 eV and Γ. They were interpolated to 4×4×4 wavevectors, with the long-ranged forces of the Born charges. A mode's diffusivity sums its couplings to the others by the heat flux, and we gave that sum's delta function a Gaussian's standard deviation of 0.37 meV, which is four spacings of the lower half of the modes. The modes have Bose–Einstein statistics, and the structure is frozen at every temperature. Anharmonicity, the long free paths of sound waves, any electrons' heat and a film's interfaces are left out.", "known_error": "It usually reads low, and it failed its check on changes. For about 35 chalcogenide glasses and films at room temperature, it gave a median of about 0.75 of the measured value, and 0.6 to 1.15 for eight in ten. Most bulk selenides read about 0.7, as did Ge₂Sb₂Te₅, the best-measured film, while one laboratory's films and two Te-rich glasses mostly read high. It followed the changes among bulk Ge–Ga–Se glasses, but among like tellurides it did worse than assuming none. Other temperatures are unchecked, and many such glasses soften or crystallise below 600 K.", "at_300_k_w_per_m_k": 0.136, "along_x_y_and_z_at_300_k_w_per_m_k": [0.119, 0.135, 0.154], "by_temperature_w_per_m_k": {"100 K": 0.124, "150 K": 0.131, "200 K": 0.134, "250 K": 0.135, "300 K": 0.136, "400 K": 0.137, "500 K": 0.138, "600 K": 0.138}}, "dielectric_response": {"method": "Perturbation theory in r²SCAN+rVV10 by our DFT code, on one shifted k-point, with the ions' part from the harmonic modes at Γ. One soft mode can dominate that part in a cell.", "known_error": "These weren't checked against measurements, and defect levels in a quenched cell's gap can inflate them. In 99 chalcogenide cells the electronic constant was a median 6% above that of a method in VASP, and the static one 9%.", "electronic_dielectric_constant": 7.24, "static_dielectric_constant": 11.4, "mean_born_charges_e": {"Ge": 2.49, "Se": -1.04, "Sn": 2.93}}, "run_times": ["r²SCAN+rVV10 relaxation, perturbation theory with a field and Allen–Feldman sums in our DFT code (100 atoms): 1,000 s on 16 vCPUs (AMD EPYC)."]}